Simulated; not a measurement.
{"formula": "Na3Tl(NO3)4", "space_group": "R32", "property": "electric field gradients and quadrupole couplings", "method": {"name": "r²SCAN", "program": "dft", "known_error": "In our tests on 74 crystals, 83 quadrupole couplings of various elements lay typically 10% from the measured ones, and within 25% four times in five, though small ones can be far off."}, "notes": ["The gradients are for atoms at rest. Vzz is the tensor's principal value of largest size. A coupling is the size of eQVzz/h, for the isotope's tabulated quadrupole moment Q (Stone, IAEA, INDC(NDS)-0833, 2021). A site's number counts its element's sites in the structure's order.", "Spin–orbit coupling is left out, which can move the gradients at and beside Tl. In our tests it moved some heavy elements' by next to nothing, and Bi's in Bi₂Se₃ by over half.", "We haven't compared a gradient at Tl with measurement, so the known error doesn't cover it.", "The remaining notes are on the crystal's structure and ground state.", "The gap in r²SCAN is typically 20 to 30% too narrow, by our tests."], "caution": "Some of these results are doubtful; see the notes after them.", "values": {"sites": {"Na": {"Vzz_1e21_V_per_m2": -0.22, "asymmetry": 0.62, "Vzz_axis": "at right angles to c", "isotope": "23Na", "quadrupole_coupling_size_MHz": 0.546, "highest_NQR_line_MHz": 0.29}, "Tl": {"Vzz_1e21_V_per_m2": -5.64, "asymmetry": 0.0}, "N1": {"Vzz_1e21_V_per_m2": -0.23, "asymmetry": 0.0, "isotope": "14N", "quadrupole_coupling_size_MHz": 0.116, "highest_NQR_line_MHz": 0.087}, "N2": {"Vzz_1e21_V_per_m2": -0.61, "asymmetry": 0.02, "isotope": "14N", "quadrupole_coupling_size_MHz": 0.302, "highest_NQR_line_MHz": 0.228}, "O1": {"Vzz_1e21_V_per_m2": 21.9, "asymmetry": 0.83, "isotope": "17O", "quadrupole_coupling_size_MHz": 13.5, "highest_NQR_line_MHz": 3.68}, "O2": {"Vzz_1e21_V_per_m2": 22.0, "asymmetry": 0.87, "isotope": "17O", "quadrupole_coupling_size_MHz": 13.6, "highest_NQR_line_MHz": 3.67}, "O3": {"Vzz_1e21_V_per_m2": 21.5, "asymmetry": 0.9, "isotope": "17O", "quadrupole_coupling_size_MHz": 13.3, "highest_NQR_line_MHz": 3.58}}}, "structure": {"cell": {"a": 10.423, "c": 8.771}, "sites": [["Na", "9d", 0.5347, 0, 0], ["Tl", "3a", 0, 0, 0], ["N", "3b", 0, 0, 0.5], ["N", "9e", 0.467, 0, 0.5], ["O", "9e", 0.5876, 0, 0.5], ["O", "9e", 0.8798, 0, 0.5], ["O", "18f", 0.0158, 0.2163, 0.8054]], "relaxed_in": "r²SCAN", "starting_structure": "a calculated one from the Alexandria database"}, "ground_state": {"method": "r²SCAN", "program": "dft", "energy_above_hull_meV_per_atom": 17, "magnetic_order": "none"}, "notes_on_the_results": {"notes": ["Where the asymmetry is near 1, Vzz's sign and axis say little."]}, "run_times": {"this_property": ["r²SCAN single point with electric field gradients (20 atoms, 175 k-points): 29 s on 4 vCPUs (Intel Xeon)."]}}